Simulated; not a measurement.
{"formula": "LaCrWO6", "space_group": "P-31c", "property": "band gap and magnetic moments under pressure", "method": {"name": "r²SCAN+U (U = 1 eV on Cr and 3 eV on W), from cells of slightly less and more volume with the shape and atoms relaxed, at 0 K", "program": "dft", "known_error": "In our tests of r²SCAN on nine mostly stiff crystals without moments, the gap's dE/d ln V was on average 1.0 eV from the measured one and its dE/dP 7 meV per GPa, though a soft crystal's error per GPa can be many times that, and those tests say nothing of a magnet's slopes."}, "notes": ["The slopes leave out spin–orbit coupling, which can change them.", "The remaining notes are on the crystal's structure and ground state.", "In our tests on oxides, the gap in r²SCAN with a U missed measured ones by 0.5 eV on average, and was about as often too wide as too narrow.", "With spin–orbit coupling a gap in r²SCAN+U is usually too narrow, so it needn't be nearer the real one than the gap without.", "r²SCAN+U can choose the wrong magnetic order, or give one to a crystal that really has none."], "caution": "The crystal's structure or ground state is in some doubt; see the notes after the results.", "structure": {"cell": {"a": 5.161, "c": 10.346}, "sites": [["La", "2b", 0, 0, 0], ["Cr", "2c", "1/3", "2/3", 0.25], ["W", "2d", "2/3", "1/3", 0.25], ["O", "12i", 0.0091, 0.378, 0.6458]], "relaxed_in": "r²SCAN+U (U = 1 eV on Cr and 3 eV on W)", "starting_structure": "a calculated one from the Open Quantum Materials Database"}, "values": {"gap_slope_with_pressure_meV_per_GPa": -8.7, "gap_slope_with_log_volume_eV": 1.25, "least_direct_gap_slope_with_log_volume_eV": 1.78, "log_moment_slope_with_log_volume": 0.11, "hydrostatic_bulk_modulus_GPa": 144}, "ground_state": {"method": "r²SCAN+U", "program": "dft", "energy_above_hull_meV_per_atom": 23, "band_gap_eV": 2.62, "band_gap_with_spin_orbit_eV": 2.51, "magnetic_order": "ferromagnetic", "kind_of_order_is_decided_in_this_method": false}, "notes_on_the_results": {"notes": ["With 2% less and more volume (steps of 0.02 in ln V), and the shape and atoms relaxed, in the same magnetic order, the pressure changes by +2.98 and −2.76 GPa, which is a bulk modulus of 144 GPa. Each 1% of volume changes a by 0.22% and c by 0.55%.", "The r²SCAN+U gap changes by −26 meV when squeezed and by +24 meV when stretched, so dE/d ln V is 1.25 eV and dE/dP is −8.7 meV per GPa.", "The least direct gap changes by −36 meV when squeezed and by +35 meV when stretched, so its dE/d ln V is 1.78 eV and its dE/dP is −12.4 meV per GPa.", "The integral of the spin density's size, which is 0.36 μB per atom, changes by −0.21% when squeezed and by +0.22% when stretched, so d ln m/d ln V is 0.11. The net moment doesn't change.", "The remaining notes are on the crystal's structure and ground state.", "The magnetic order is undecided, since the lowest states are too close to rank with confidence.", "The gap depends on the order: in r²SCAN+U and on the same k-points, another state, with opposed spins and no net moment, has a gap that is 0.09 eV wider."]}, "run_times": {"this_property": ["r²SCAN+U relaxation in a fixed cell, 5 runs (18 atoms, 196 k-points, spin-polarised): from 12 s (1 step) to 24 s (4 steps) on 16 vCPUs (AMD EPYC), summing to 90 s.", "r²SCAN+U single point with band energies, 3 runs (18 atoms, 196 k-points, spin-polarised): from 11 s (bands at 30 k-points) to 16 s (bands at 29 k-points) on 16 vCPUs (AMD EPYC), summing to 41 s.", "Together these used 35 vCPU-minutes."]}}